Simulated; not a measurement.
{"formula": "Ba3SrIr2O9", "space_group": "C2/c", "property": "vacancy", "of": {"defect": "O vacancy", "site": ["O", "8f", 0.0444, 0.1817, 0.095], "charge": 0}, "method": {"name": "r²SCAN supercell, relaxed in a fixed cell", "program": "dft", "known_error": "In 25 pure metals the vacancy's energy was 0.3 eV from the measured one on average and up to 1.1 eV off, and O's in twelve oxides 0.8 eV and up to 1.9; no alloy or metallic compound was checked, and of magnetic compounds only two oxides, whose O vacancies were 0.3 and 0.9 eV too high."}, "notes": ["It is in an antiferromagnetic supercell of 120 atoms that repeats every 12.0 Å.", "In the compound the chemical potential of O is at most its element's, and wherever it is lower, the vacancy costs less by as much.", "This functional tends to spread electrons and holes that may really be localised, with a distortion and a deep level, and no starting structure was made to localise a single one.", "Only the neutral defect was calculated, though in a crystal with a gap a charged one may cost less.", "An element's sites are numbered in the order in which the structure lists them.", "The values leave out spin–orbit coupling.", "The remaining notes are on the crystal's structure and ground state.", "The magnetic orders were compared without spin–orbit coupling, which is strong on Ir, and can change which is lowest.", "r²SCAN can choose the wrong magnetic order, or give one to a crystal that really has none."], "caution": "The crystal's structure or ground state is in some doubt; see the notes after the results.", "values": {"formation_energy_with_its_atom_put_in_its_element_eV": 2.54, "the_same_with_no_atom_moved_eV": 3.65, "element_as": "O₂ molecules", "change_of_net_moment_muB": null}, "structure": {"cell": {"a": 6.029, "b": 10.322, "c": 14.891, "beta": 92.95}, "sites": [["Ba", "4e", 0, 0.0098, 0.25], ["Ba", "8f", 0.0076, 0.3331, 0.5899], ["Sr", "4a", 0, 0, 0], ["Ir", "8f", 0.0229, 0.336, 0.1663], ["O", "4e", 0, 0.4912, 0.25], ["O", "8f", 0.0444, 0.1817, 0.095], ["O", "8f", 0.1784, 0.4083, 0.4239], ["O", "8f", 0.2311, 0.0904, 0.8933], ["O", "8f", 0.2287, 0.2613, 0.2649]], "relaxed_in": "r²SCAN", "starting_structure": "a calculated one from the Materials Project"}, "ground_state": {"method": "r²SCAN", "program": "dft", "energy_above_hull_meV_per_atom": 13, "magnetic_order": "antiferromagnetic"}, "notes_on_the_results": {"notes": ["Of the sites that DFT relaxed, the cheapest is O2.", "Relaxing moves the nearest atom, Ir, by 0.46 Å inwards. The distances that shorten by 0.4 Å or more, to under 3.6 Å, are 1 O–Sr from 4.51 to 3.59 Å and 1 O–O from 4.05 to 3.22 Å. One further O atom moves by 0.9 Å.", "It has a net moment of 3.19 μB. This cell's electrons don't divide between the spins in whole numbers, as a lone defect's would, so its moment is unsure. The crystal's gap in r²SCAN is 0.05 eV, and the vacancy leaves 1.6 electrons in the conduction band or near it, and 0.6 holes in the valence band or near it. In so small a cell, the vacancy's energy can lie 0.5 eV from a lone one's.", "A learned potential (PET-OMat) gave DFT its first guesses. It also pushed the atoms around this vacancy to look for other minima, and the lowest that it reached in that way led DFT to a higher form. DFT also started from the undistorted crystal, and that gave the form that counts. Also relaxed: O3 from a pushed guess, 0.21 eV higher (its largest move is O's 1.24 Å, its shortest new contact is Ba–O at 2.80 Å and its highest filled level lies about 0.1 eV above the valence band); O5 from a pushed guess, 0.24 eV higher (its largest move is O's 1.04 Å, its shortest new contact is Ba–O at 2.80 Å and its highest filled level lies about 0.1 eV above the valence band); O2 from its first guess, 0.28 eV higher (its largest move is O's 0.79 Å and its highest filled level lies about 0.1 eV above the valence band); O1 from a pushed guess, 0.33 eV higher; O5 from its first guess, 0.34 eV higher; O3 from the undistorted crystal, 0.35 eV higher; O4, 0.37 eV higher; O2 from a pushed guess, 0.38 eV higher; O5 from the undistorted crystal, 0.38 eV higher; O1 from its first guess, 0.41 eV higher; O3 from its first guess, 0.41 eV higher; O1 from the undistorted crystal, 0.60 eV higher.", "The remaining notes are on the crystal's structure and ground state.", "Without a U, the gap in r²SCAN of a compound with moments on an open d shell can be several times too narrow.", "By the formula's charges, its Ir has four 5d electrons, and in an octahedron spin–orbit coupling usually leaves such an ion with no moment (J = 0). So the real crystal may well have no moments on Ir, and no order of them. In our tests K₂OsBr₆ and Ba₂YIrO₆ kept their moments even with the coupling, though both are really non-magnetic (Warzanowski et al., doi:10.1103/PhysRevB.108.125120, 2023; and Hammerath et al., arXiv:1707.06027, 2017)."]}, "run_times": {"this_property": ["Choice of a supercell: 1 s on 16 vCPUs (AMD EPYC).", "The learned potential PET-OMat, relaxations of a supercell with a vacancy (119 atoms, 5 defect positions): 4.8 min on 16 vCPUs (AMD EPYC).", "r²SCAN relaxation in a fixed cell, 16 runs (12 k-points, spin-polarised): from 5.3 min (119 atoms, 8 steps) to 21 min (119 atoms, 21 steps) on 16 vCPUs (AMD EPYC), summing to 2.6 h.", "r²SCAN single point, 11 runs (spin-polarised): from 25 s (60 atoms, 24 k-points) to 7.8 min (119 atoms, 12 k-points) on 16 vCPUs (AMD EPYC), summing to 41 min.", "r²SCAN single point (119 atoms, 81 k-points, spin-polarised): 11 min on 32 vCPUs (AMD EPYC).", "Together these used 60 vCPU-hours.", "Its runs, timed or not, include those on the perfect crystal, but not any shared ones behind its element's energy."]}}